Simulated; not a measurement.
{"formula": "AgCd2PaO6", "space_group": "C2/m", "property": "effective masses", "method": {"name": "r²SCAN without spin–orbit coupling or phonons, as the bare bands' conductivity masses, averaged over each edge's carriers at 300 K", "program": "The DFT code and BoltzTraP2 26.3.1"}, "notes": ["A carrier's mass is the harmonic mean over directions.", "The distance to the next band is the least at one k-point, among the states within 0.1 eV of the edge.", "In reality an actinide's 5f bands are much changed by spin–orbit coupling and by correlation, which are left out, so the figures for any edge that is made of them are only a rough guide.", "Coordinates of k are in the reciprocal axes of the conventional cell.", "The remaining notes are on the crystal's structure and ground state.", "Few compounds of Pa have been made, so a missing competing phase is likelier than usual.", "Where empty 5f levels set the gap, that in r²SCAN can be far narrower than a hybrid functional's, and we haven't tested it against measurement.", "With spin–orbit coupling a gap in r²SCAN is usually too narrow, so it needn't be nearer the real one than the gap without."], "caution": "Some of these results are doubtful; see the notes after them.", "values": {"electron_mass_mₑ": 4.8, "electron_masses_by_direction_mₑ": {"along c": 1.9, "along b": 15, "normal to the bc plane": 27}, "electron_density_of_states_mass_mₑ": 11, "effective_density_of_conduction_states_at_300_K_per_cm3": 9.7e+20, "conduction_bottom_at": "near k = (1, 0.43, −0.5)", "distance_to_the_next_conduction_band_eV": 1.65, "hole_mass_mₑ": 2.6, "hole_masses_by_direction_mₑ": {"at 8° from the normal to the bc plane": 1.5, "along b": 3.2, "at 8° from c": 4.7}, "hole_density_of_states_mass_mₑ": 5.9, "effective_density_of_valence_states_at_300_K_per_cm3": 3.6e+20, "valence_top_at": "zone-boundary point k = (0.5, 0.5, 0)", "distance_to_the_next_valence_band_eV": 0.16}, "structure": {"cell": {"a": 10.781, "b": 5.734, "c": 5.312, "beta": 116.25}, "sites": [["Ag", "2a", 0, 0, 0], ["Cd", "4i", 0.2516, 0, 0.8143], ["Pa", "2d", 0, 0.5, 0.5], ["O", "4i", 0.3112, 0, 0.482], ["O", "8j", 0.0915, 0.2352, 0.8597]], "relaxed_in": "r²SCAN", "starting_structure": "a calculated one from the Alexandria database"}, "ground_state": {"method": "r²SCAN", "program": "dft", "energy_above_hull_meV_per_atom": 81, "magnetic_order": "none"}, "notes_on_the_results": {"on_the_method": {"known_error": "We have no test on bands as narrow as its electrons', whose masses depend strongly on the functional, and whose real carriers often hop as small polarons."}}, "run_times": {"this_property": ["r²SCAN single point with band energies, 2 runs (10 atoms, 72 k-points): 8 s (bands at 1 k-point) and 20 s (bands at 112 k-points) on 4 vCPUs (Intel Xeon).", "r²SCAN single point with band energies, 4 runs (10 atoms, 72 k-points): from 12 s (bands at 256 k-points) to 17 s (bands at 320 k-points) on 16 vCPUs (Intel Xeon), summing to 62 s.", "BoltzTraP2, band interpolation and Boltzmann transport (10 atoms, 5 bands, 626 irreducible k-points): 12 s on 4 vCPUs (AMD EPYC).", "Together these used 19 vCPU-minutes."]}}